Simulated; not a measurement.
{"formula": "Sc3RhPt2Ga3", "space_group": "P-62m", "property": "plasma frequency and Fermi velocity", "method": {"name": "r²SCAN", "program": "The DFT code and BoltzTraP2 26.3.1", "known_error": "In our tests on 28 metals, its plasma frequencies missed the measured ones by 13% in the median and were mostly too high, most of all in the magnets Fe and FeSn, at 1.7 and 2.6 times the measured."}, "notes": ["BoltzTraP2 interpolated the bands from 740 irreducible k-points. The sums over the Fermi surface are at 300 K, without spin–orbit coupling. The plasma frequency is Drude's, unscreened. All electrons are taken to have one mean free path λ, which isn't calculated. Correlations that make electrons heavier are left out."], "structure": {"cell": {"a": 7.278, "c": 3.327}, "sites": [["Sc", "3f", 0.392, 0, 0], ["Rh", "1a", 0, 0, 0], ["Pt", "2d", "1/3", "2/3", 0.5], ["Ga", "3g", 0.7275, 0, 0.5]], "relaxed_in": "r²SCAN", "starting_structure": "a calculated one from the Open Quantum Materials Database"}, "values": {"plasma_frequency_eV": 3.27, "rms_fermi_velocity_1e5_m_per_s": 3.18, "resistivity_times_mean_free_path_1e-16_ohm_m2": 17.1, "lowest_plasma_frequency_eV": 3.27, "highest_plasma_frequency_eV": 3.28, "resistivity_times_mean_free_path_along_best_axis_1e-16_ohm_m2": 14.5, "resistivity_times_mean_free_path_along_worst_axis_1e-16_ohm_m2": 18.8}, "ground_state": {"method": "r²SCAN", "program": "dft", "energy_above_hull_meV_per_atom": 0, "magnetic_order": "none"}, "notes_on_the_results": {"notes": ["The plasma frequency is 3.27 eV in the ab plane and 3.28 along c, with a root mean square of 3.27. On their own k-mesh, these sums have 0.69 states per eV and atom at the Fermi level.", "The resistivity times λ is 18.8 × 10⁻¹⁶ Ω m² in the ab plane and 14.5 along c, with a harmonic mean of 17.1."]}, "run_times": {"this_property": ["r²SCAN single point with band energies, 2 runs (9 atoms, 432 k-points): 29 s (bands at 64 k-points) and 33 s (bands at 132 k-points) on 4 vCPUs (AMD EPYC).", "r²SCAN single point with band energies, 5 runs (9 atoms, 432 k-points): from 14 s (bands at 320 k-points) to 24 s (bands at 740 k-points) on 16 vCPUs (AMD EPYC), summing to 88 s.", "BoltzTraP2, band interpolation and Boltzmann transport, 4 runs (9 atoms, 6 bands): from 5 s (64 irreducible k-points) to 10 s (740 irreducible k-points) on 4 vCPUs (AMD EPYC), summing to 29 s.", "Together these used 30 vCPU-minutes."]}}